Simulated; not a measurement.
{"formula": "LaCo6Si4", "space_group": "P-6m2", "property": "orbital make-up of the electronic states", "method": {"name": "r²SCAN, with Löwdin's projections of the states", "program": "our DFT code", "known_error": "In our tests on 61 crystals, our DFT code and VASP agreed within 0.05 eV on a centre and 1 point on a share nine times in ten, but another choice of orbitals often changes a share by 10 to 60% of itself, and typically moves a centre by 0.1 eV, or by 0.3 for an early metal's d and 0.7 for a metal's p."}, "notes": ["Our DFT code projects the states on free atoms' orbitals, made orthogonal by Löwdin's method, and our own script averages over energy, so counts and shares are approximate.", "A shell's centre is the mean energy of the middle 80% of its filled states, over all its element's atoms, and its marks are the means around their 10% and 90% points. Its count includes its share of the bonds, so a formally empty shell has one too.", "Energies are from the Fermi level, and states are counted down to −12 eV, or −17 for La 5d and Si 3p. A shell may have gaps between its marks, so its centre is a mean and needn't be a level. Weight in a distant band can pull a mark far out, and the centre too.", "Densities of states are of both spins, and are converged to about 5%, except beside narrow peaks and in dips. Those at the Fermi level are averaged over about 0.1 eV, so beside a steep edge they take in its tail.", "The rest of the states lies in shells that aren't named, such as most elements' outer s, or in no orbital, as between the atoms. Most metals' empty p shells aren't projected on, so their neighbours' counts and shares take in part of that weight.", "The d shell of La is wide enough to take in part of the neighbours' states, so its weight in the filled states and at the Fermi level can be too high.", "The f shell of La is empty in the free atom, so its count is mixed in from other states, and its weight in the filled states and at the Fermi level depends much on the projection.", "The remaining notes are on the crystal's structure and ground state.", "r²SCAN puts the magnetic metals Cr, Fe and Co too low in energy beside many of their compounds, so one that has been made can seem unstable, most of all where that element is among its competing phases.", "r²SCAN can give a metal moments that are too large, or that the real one lacks, and can choose the wrong order."], "values": {"filled_shells": {"La 5d": {"electrons_per_atom": 2.6, "centre_eV": -3.06, "lower_mark_eV": -7.9, "upper_mark_eV": -0.7}, "La 4f": {"electrons_per_atom": 0.2, "centre_eV": -1.84, "lower_mark_eV": -5.0, "upper_mark_eV": -0.5}, "Co 3d": {"electrons_per_atom": 8.0, "centre_eV": -1.86, "lower_mark_eV": -4.0, "upper_mark_eV": -0.6}, "Si 3p": {"electrons_per_atom": 2.9, "centre_eV": -4.15, "lower_mark_eV": -8.2, "upper_mark_eV": -1.5}}, "states_at_the_fermi_level_per_eV_per_atom": 0.39, "mean_states_per_eV_per_atom_in_ranges_from_the_fermi_level": {"−1.5 to 0 eV": 1.43, "−0.3 to 0 eV": 0.44, "0 to 0.3 eV": 0.41, "0 to 1.5 eV": 0.53}, "shares_at_the_fermi_level_percent": {"Co 3d": 72, "Si 3p": 12, "La 5d": 7, "La 4f": 1, "the rest": 8}, "states_at_the_fermi_level_per_eV_per_atom_of_its_element": {"La 5d": 0.31, "La 4f": 0.044, "Co 3d": 0.52, "Si 3p": 0.13}}, "structure": {"cell": {"a": 6.623, "c": 3.657}, "sites": [["La", "1a", 0, 0, 0], ["Co", "3j", 0.5347, 0.4653, 0], ["Co", "3k", 0.2081, 0.7919, 0.5], ["Si", "1c", "1/3", "2/3", 0], ["Si", "3k", 0.796, 0.204, 0.5]], "relaxed_in": "r²SCAN", "starting_structure": "a calculated one from the Alexandria database"}, "ground_state": {"method": "r²SCAN", "program": "our DFT code", "energy_above_hull_meV_per_atom": 44, "magnetic_order": "antiferromagnetic"}, "notes_on_the_results": {"notes": ["Within 1.5 eV of the Fermi level the density of states, per eV and atom and averaged over about 0.1 eV, is highest (2.03) at −0.80 eV. It stays above half of that from −2.58 to −0.48 eV, which reaches beyond those 1.5 eV. Within 1.5 eV of the Fermi level it is lowest (0.39) at −0.05 eV."]}, "run_times": {"this_property": ["Our DFT code, r²SCAN single point with density of states (22 atoms, 6×6×6 k-mesh, 12×12×12 k-mesh for the density of states, spin-polarised): 7.6 min on 16 vCPUs (AMD EPYC)."]}}